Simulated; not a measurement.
{"formula": "ZrNiIrZn", "space_group": "I-4m2", "property": "Mössbauer parameters", "of": {"nucleus": "193Ir"}, "method": {"name": "r²SCAN", "program": "dft", "known_error": "These runs use's own PAW data, which differ from the ground state's."}, "notes": ["Spin–orbit coupling is left out, which can move the gradients at and beside Ir. In our tests it moved some heavy elements' by next to nothing, and Bi's in Bi₂Se₃ by over half."], "structure": {"cell": {"a": 4.088, "c": 7.114}, "sites": [["Zr", "2a", 0, 0, 0], ["Ni", "2c", 0, 0.5, 0.25], ["Ir", "2d", 0, 0.5, 0.75], ["Zn", "2b", 0, 0, 0.5]], "relaxed_in": "r²SCAN", "starting_structure": "a calculated one from the Alexandria database"}, "values": {"sites": {"Ir": {"isomer_shift_mm_per_s": 0.86, "quadrupole_splitting_mm_per_s": 0.36, "Vzz_1e21_V_per_m2": 2.33, "asymmetry": 0, "Vzz_axis": "along c"}}}, "ground_state": {"method": "r²SCAN", "program": "dft", "energy_above_hull_meV_per_atom": 67, "magnetic_order": "none"}, "notes_on_the_results": {"notes": ["The parameters are for atoms at rest. Velocities are for the γ ray of 73 keV. The splitting has the sign of eQVzz, for the ground level's tabulated quadrupole moment Q of +751 mb (Stone, IAEA, INDC(NDS)-0833, 2021).", "By Löwdin's projections in the DFT code, Ir's d orbitals hold 8.21 electrons, and dxy + dx²−y² − (dxz + dyz)/2 − dz² is 0.00, with z along the axis of Vzz. These counts move charge from anions to cations, so they compare only between sites with like neighbours, and to about 0.03 electron. A positive imbalance makes Vzz more positive, but uneven p orbitals, which aren't counted, often outweigh it.", "The isomer shift is against Ir metal, from the density at the nucleus by a straight line that is fitted to the measured shifts of 7 sites. So few sites make the known error itself unsure, and five of them are complex ions, which we calculated in salts of our own choice."]}, "run_times": {"this_property": ["r²SCAN single point with electric field gradients (4 atoms, 18,000 k-points): 3.5 min on 4 vCPUs (Intel Xeon).", "r²SCAN single point with electric field gradients on a coarser k-mesh as a check (4 atoms, 6,400 k-points): 24 s on 4 vCPUs (Intel Xeon).", "r²SCAN single point (4 atoms, 3,456 k-points): 34 s on 4 vCPUs (AMD EPYC).", "Together these used 18 vCPU-minutes."]}}